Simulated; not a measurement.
{"formula": "CsTiVF6", "space_group": "Imma", "property": "relaxed structure and formation energy", "method": {"name": "r²SCAN+U (U = 1.4 eV on Ti and 1 eV on V)", "program": "dft", "known_error": "On oxides and halides with a U in our tests, it missed measured formation enthalpies by 0.03 eV per atom and volumes by 1% on average. Its competing phases and elements may have used any of our builds. Put on one zero, their energies agreed within 0.13 meV per atom in nine of ten, but about one magnetic run in fifty ended in another state."}, "notes": ["A learned potential took the relaxation's first steps, and DFT finished it. No distortion of lower symmetry was looked for, except any that an order of spins or orbitals brings, so the crystal may be unstable against one.", "The hull is built from a list of measured and predicted phases of these elements, in the same method. Most of those were relaxed by a learned potential and then loosely by DFT, which in a few left the potential's cell as it was.", "The energies of the metals with a U, and of O₂, F₂ and Cl₂, each have a shift that is fitted to measured formation enthalpies.", "In our tests on fluorides of Cr and Co, the method favoured the metal's higher valence by about 0.2 eV per metal atom, which bears on the energy above the hull.", "A label such as F1 counts that element's sites, in the structure's order.", "The formation energy is relative to bcc Cs, Ti's fitted energy, V's fitted energy and F₂'s fitted energy.", "Our list of phases has no other structure of this formula, so none was compared.", "In our tests on five chlorides and bromides, the gap in r²SCAN with a U was up to 1.5 eV too narrow. We have tested no fluoride, whose gap may be several eV too narrow.", "r²SCAN+U can choose the wrong magnetic order, or give one to a crystal that really has none."], "caution": "Some of these results are doubtful; see the notes after them.", "values": {"formation_energy_eV_per_atom": -3.375, "energy_above_hull_meV_per_atom": 0, "band_gap_eV": 0.65, "gap_is_direct": false, "least_direct_gap_eV": 0.7, "density_g_per_cm3": 3.87, "volume_Å3_per_atom": 16.5, "magnetic_order": "ferromagnetic", "kind_of_order_is_decided_in_this_method": true, "net_moment_μB_per_formula_unit": 4.0, "dimensions_of_bonding": 3, "is_polar": false, "nearest_neighbours_Å": {"Ti–F": 1.96, "V–F": 2.05, "Cs–F": 3.06}, "neighbours": {"Cs": "6 F (1 at 3.06, 4 at 3.23 and 1 at 3.26 Å) [CsF₆ octahedron; 12 more F at 3.77 to 3.80 Å]", "Ti": "6 F (4 at 1.96 and 2 at 2.02 Å) [TiF₆ octahedron, angles 86 to 94°]", "V": "6 F (2 at 2.05 and 4 at 2.08 Å) [VF₆ octahedron, angles 86 to 94°]", "F1": "2 V at 2.05 Å (133° apart) and 1 Cs at 3.06 Å", "F2": "2 Ti at 2.02 Å (137° apart) and 1 Cs at 3.26 Å", "F3": "1 Ti at 1.96 Å, 1 V at 2.08 Å (Ti–F–V 136°) and 1 Cs at 3.23 Å"}, "shortest_distances_of_other_pairs_Å": {"Ti–V": 3.74, "Ti–Ti": 3.76, "V–V": 3.77}, "lowest_mixture_of_other_formulas": [{"formula": "CsTiF4", "space_group": "P4/nmm", "share_of_atoms": 0.667, "formation_energy_eV_per_atom": -3.555, "structure_is_from": "the Materials Project"}, {"formula": "VF2", "space_group": "P4_2/mnm", "share_of_atoms": 0.333, "formation_energy_eV_per_atom": -2.998, "structure_is_from": "the Materials Project"}], "energy_above_that_mixture_meV_per_atom": -6}, "structure": {"cell": {"a": 7.531, "b": 7.512, "c": 10.497}, "sites": [["Cs", "4e", 0, 0.25, 0.6194], ["Ti", "4a", 0, 0, 0], ["V", "4c", 0.25, 0.25, 0.25], ["F", "4e", 0, 0.25, 0.3281], ["F", "4e", 0, 0.25, 0.9304], ["F", "16j", 0.1906, 0.0474, 0.1223]], "relaxed_in": "r²SCAN+U (U = 1.4 eV on Ti and 1 eV on V)", "before_relaxation": {"source": "a calculated one from the Alexandria database", "space_group": "Imma", "cell": {"a": 7.599, "b": 7.692, "c": 10.686}, "sites": [["Cs", "4e", 0, 0.25, 0.6209], ["Ti", "4a", 0, 0, 0], ["V", "4c", 0.25, 0.25, 0.25], ["F", "4e", 0, 0.25, 0.3331], ["F", "4e", 0, 0.25, 0.9505], ["F", "16j", 0.1852, 0.0437, 0.1258]]}}, "notes_on_the_results": {"notes": ["Through its 6 F, Ti shares corners with 2 Ti (Ti–F–Ti 137°) and 4 V. Through its 6 F, V shares corners with 4 Ti and 2 V (V–F–V 133°). That count leaves out Cs.", "The relaxed crystal is itself among the listed phases, one from Alexandria.", "Occupations of the d shells' natural orbitals, out of 1 for each spin, with U = 1.4 eV on Ti and 1 eV on V: Ti, majority 0.99, 0.20, 0.17, 0.12, 0.10 and minority 0.18, 0.16, 0.09, 0.08, 0.06; V, majority 0.99 × 2, 0.98, 0.12, 0.11 and minority 0.10, 0.09, 0.04, 0.03 × 2.", "The electrons with a U may settle in several states, and this is the lowest that a search found in this cell.", "The band gap is indirect, from the zone-boundary point k = (0, 0, 1) to Γ. Both edges of the gap belong to the majority spin. The least direct gap within one spin lies at the zone-boundary point k = (0, 0, 1). Here k is in the reciprocal axes of the conventional cell."]}, "run_times": {"relaxation_and_ground_state": ["The learned potential PET-OMat, first guess at the structure, which DFT may not use (18 atoms): 8 s on 4 vCPUs (Intel Xeon).", "r²SCAN+U single point, 15 runs: from 9 s (18 atoms, 16 k-points, spin-polarised, light settings) to 4.0 min (36 atoms, 32 k-points, spin-polarised, light settings) on 4 vCPUs, summing to 16 min.", "r²SCAN+U single point, 11 runs (spin-polarised): from 14 s (18 atoms, 4×4×4 k-mesh, light settings) to 3.9 min (72 atoms, 48 k-points) on 16 vCPUs, summing to 13 min.", "r²SCAN+U search for the lowest filling of the orbitals, 2 runs (18 atoms, 2×2×2 k-mesh, spin-polarised, light settings): 27 s to 4.3 min each on 4 vCPUs.", "r²SCAN+U relaxation (18 atoms, 4×4×4 k-mesh, spin-polarised, 6 steps): 44 s on 4 vCPUs (Intel Xeon 6975P-C).", "r²SCAN+U single point with band energies (18 atoms, 192 k-points, bands at 92 k-points, spin-polarised): 32 s on 16 vCPUs (AMD EPYC).", "r²SCAN+U single point with band energies (18 atoms, 192 k-points, bands at 17 k-points, spin-polarised): 64 s on 4 vCPUs (Intel Xeon 6975P-C).", "Together these used 5.1 vCPU-hours."]}}